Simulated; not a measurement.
{"formula": "CaTe", "space_group": "Fm-3m", "property": "a first look at the mean thermal expansion and, from orthorhombic up, each axis's", "method": {"name": "quasi-harmonic phonons in a learned potential, starting from the crystal as relaxed in r²SCAN+rVV10", "program": "the learned potential PET-OMAD", "settings": {"potential": "PET-OMAD"}, "run_in": "PET-OMAD", "by_quantity": ["bulk modulus: PET-OMAD, Reuss's bound at 300 K, on a structure that the potential relaxed and DFT didn't", "Grüneisen parameter, linear thermal expansion: PET-OMAD, quasi-harmonic to first order, on a structure that the potential relaxed and DFT didn't, at 300 K", "heat capacity: PET-OMAD, quasi-harmonic to first order, at constant pressure, on a structure that the potential relaxed and DFT didn't, at 300 K", "mean linear thermal expansion: PET-OMAD, quasi-harmonic to first order, on a structure that the potential relaxed and DFT didn't"], "in_general": "The potential, not DFT, relaxes the crystal, whose phonons are calculated with it pulled and pushed. Grüneisen's relation gives the expansion, at the volume of 0 K. A potential's phonons can change erratically with strain. Which axis expands most is often wrong. The potential gives the forces and stresses. Our own scripts relax the crystal and take its compliance and force constants by finite differences, phonopy interpolates those, and the scripts sum over the modes.", "caveats": ["This first-order formula was chosen here over the full quasi-harmonic one because it matched measured expansions better, and this crystal may have been among those compared."]}, "values": {"mean_linear_thermal_expansion_at_300_K_by_a_learned_potential_in_10⁻⁶/K": 17.7, "mean_linear_thermal_expansion_from_300_to_1000_K_by_a_learned_potential_in_10⁻⁶/K": 18.2, "mean_Grüneisen_parameter_at_300_K_by_a_learned_potential": 1.56, "thermal_pressure_coefficient_at_300_K_by_a_learned_potential_in_MPa/K": 2.0, "Reuss_bulk_modulus_at_300_K_by_a_learned_potential_in_GPa": "36.4 (and 38.4 at 0 K without vibrations)", "heat_capacity_at_constant_pressure_at_300_K_by_a_learned_potential_in_J/(K·mol_of_atoms)": 24.7, "thermal_expansion_along_a_at_300_K_by_a_learned_potential_in_10⁻⁶/K": 17.7, "thermal_expansion_along_b_at_300_K_by_a_learned_potential_in_10⁻⁶/K": 17.7, "thermal_expansion_along_c_at_300_K_by_a_learned_potential_in_10⁻⁶/K": 17.7}, "structure": {"cell": {"a": 6.348}, "sites": [["Ca", "4a", 0, 0, 0], ["Te", "4b", 0.5, 0.5, 0.5]], "relaxed_in": "r²SCAN+rVV10", "starting_structure": "a measured one from the Crystallography Open Database"}, "notes_on_the_results": {"notes": ["Thermal expansion, quasi-harmonic to first order, in the learned potential PET-OMAD, which learned PBEsol. The potential itself relaxed the crystal, to 31.11 Å³ per atom, and every value here is for that structure, which DFT didn't relax. The phonons are on a dense mesh, with the crystal pulled and pushed a little. It leaves out electrons, spins, defects, melting and other changes of phase, and any anharmonicity beyond the modes' shift with strain.", "At 300 K the mean linear coefficient is 17.7 × 10⁻⁶/K. The mean coefficient is 13.3 at 100 K, 16.9 at 200 K, 18.0 at 400 K, 18.1 at 500 K, 18.2 at 700 K and 18.3 at 1000 K, and averages 18.2 from 300 to 1000 K. The modes and the stiffness are kept as at 0 K, so a real crystal's coefficient usually rises further when hot.", "At 300 K the coefficient is the mean Grüneisen parameter, 1.56, times the heat capacity, 1.28 J/(K cm³), over three times the bulk modulus, 37.7 GPa by Reuss's bound, all at the volume that zero-point motion gives at 0 K. The first two multiply to the thermal pressure coefficient, by which the pressure rises at fixed volume: 2.00 MPa/K.", "The lower half of the modes, at 77 cm⁻¹ on average and with 87% of their kinetic energy on Te, have a Grüneisen parameter of 1.08, and add 6.2 × 10⁻⁶/K to the mean coefficient. For the upper half (168 cm⁻¹, 87% on Ca) those are 2.07 and 11.4.", "Zero-point motion changes the static crystal's volume by +0.54%, and warming to 300 K by a further +1.18%. That takes the bulk modulus from the static crystal's 38.4 GPa to 36.4. The heat capacity at 300 K is 24.1 J/(K·mol of atoms) at constant volume, and 24.7 at constant pressure."]}, "run_times": {"this_calculation": ["The learned potential PET-OMAD, relaxation (2 atoms): 10 s on 4 vCPUs (AMD EPYC).", "The learned potential PET-OMAD, relaxation, and quasi-harmonic phonons in supercells (2-atom unit cell): 29 s on 4 vCPUs (AMD EPYC).", "Together these used 2.6 vCPU-minutes."]}}